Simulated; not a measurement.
{"formula": "NiS2", "space_group": "R-3m", "property": "relaxed structure and formation energy", "method": {"name": "r²SCAN+rVV10", "program": "dft", "known_error": "On layered crystals in our tests, it missed measured formation enthalpies by 0.08 eV per atom and volumes by 1.9% on average. Its competing phases and elements may have used any of our builds. Put on one zero, their energies agreed within 0.13 meV per atom in nine of ten, but about one magnetic run in fifty ended in another state."}, "notes": ["A learned potential took the relaxation's first steps, and DFT finished it. No distortion of lower symmetry was looked for, except any that an order of spins or orbitals brings, so the crystal may be unstable against one.", "The hull is built from a list of measured and predicted phases of these elements, in the same method. Most of those were relaxed by a learned potential and then loosely by DFT, which in a few left the potential's cell as it was.", "In our tests the cohesive energies of 22 transition metals missed by 0.4 eV per atom on average, and a compound carries its elements' errors in proportion.", "The states at the Fermi level are averaged over about 0.1 eV.", "The formation energy is relative to ferromagnetic fcc Ni and orthorhombic S₈."], "values": {"formation_energy_eV_per_atom": -0.337, "energy_above_hull_meV_per_atom": 122, "cohesive_energy_eV_per_atom": 4.03, "band_gap_eV": 0.0, "states_at_fermi_level_per_eV_per_atom": 0.23, "unenhanced_sommerfeld_coefficient_mJ_per_K2_per_mol_of_atoms": 0.55, "density_g_per_cm3": 4.05, "volume_Å3_per_atom": 16.8, "magnetic_order": "none", "dimensions_of_bonding": 2, "is_polar": false, "nearest_neighbours_Å": {"Ni–S": 2.25}, "neighbours": {"Ni": "6 S at 2.25 Å [NiS₆ octahedron, angles 85 to 95°]", "S": "3 Ni at 2.25 Å"}, "shortest_distances_of_other_pairs_Å": {"Ni–Ni": 3.31}, "lowest_mixture_of_other_formulas": [{"formula": "Ni3S8", "space_group": "R-3", "share_of_atoms": 0.611, "formation_energy_eV_per_atom": -0.329, "structure_is_from": "Alexandria"}, {"formula": "Ni3S4", "space_group": "Fd-3m", "share_of_atoms": 0.389, "formation_energy_eV_per_atom": -0.506, "structure_is_from": "the Materials Project"}], "energy_above_that_mixture_meV_per_atom": 60}, "measured": ["Measured on NiS2 (vaesite, Pa-3): band gap 0.27 eV (300 K, approximate value).", "Measured on NiS2 (cubic pyrite, Pa-3): band gap 0.3 eV (300 K, optical studies).", "Measured on NiS2 (Pa-3): band gap 0.27 eV.", "Measured on NiS2 (Pa-3): density 4.435 g/cm³ (300 K).", "Measured on NiS2 (vaesite, Pa-3): density 4.47 g/cm³ (from X-ray cell).", "Measured on NiS2 (vaesite, pyrite type, Pa-3): density 4.45 g/cm³ (X-ray density from cell).", "Measured on NiS2 (phase not stated): formation enthalpy -140 kJ/mol, or -0.49 eV/atom (298 K, from rhombic sulfur).", "Measured on NiS2 (Pa-3): formation enthalpy -130 kJ/mol, or -0.46 eV/atom.", "Measured on NiS2 (Pa-3): formation enthalpy -140 kJ/mol (298 K).", "Measured on NiS2 (Pa-3): volume 15.33 Å³/atom (diffraction).", "Measured on NiS2 (Pa-3): volume 15.24 Å³/atom (135 K, diffraction)."], "structure": {"cell": {"a": 3.31, "c": 15.935}, "sites": [["Ni", "3a", 0, 0, 0], ["S", "6c", 0, 0, 0.2593]], "relaxed_in": "r²SCAN+rVV10", "before_relaxation": {"source": "a calculated one from the Alexandria database", "space_group": "R-3m", "cell": {"a": 3.35, "c": 18.164}, "sites": [["Ni", "3a", 0, 0, 0], ["S", "6c", 0, 0, 0.2691]]}}, "notes_on_the_results": {"notes": ["Through its 6 S, Ni shares edges with 6 Ni.", "The strongest bonds, judged by their lengths, form layers, and the shortest contact between those is S–S at 3.52 Å.", "The crystal lies 122 meV per atom above another structure of this formula, a measured one (COD 9008392) in space group Pa-3. That structure has a formation energy of −0.460 eV per atom and 15.2 Å³ per atom, and is listed with 12 atoms in its primitive cell. On its own mesh of k-points, that structure's gap is 0.6 eV in r²SCAN+rVV10 (a full calculation may find another magnetic order, and a gap that differs by about 1 eV).", "No lower state came from starting with parallel or opposed spins.", "It has no gap, as the valence and conduction bands overlap, by at least 0.39 eV."]}, "run_times": {"relaxation_and_ground_state": ["The learned potential PET-OMat, first guess at the structure, which DFT may not use (3 atoms): 7 s on 4 vCPUs (AMD EPYC).", "r²SCAN+rVV10 single point, 5 runs: from 5 s (3 atoms, 784 k-points, light settings) to 9 s (6 atoms, 392 k-points, spin-polarised, light settings) on 4 vCPUs (Intel Xeon), summing to 34 s.", "r²SCAN+rVV10 single point, 2 runs (6 atoms, 392 k-points, spin-polarised, light settings): 5 to 6 s each on 16 vCPUs (Intel Xeon).", "r²SCAN+rVV10 relaxation, 2 runs (3 atoms): 8 s (864 k-points, 6 steps) and 11 s (432 k-points, 10 steps) on 4 vCPUs (Intel Xeon).", "r²SCAN+rVV10 relaxation (3 atoms, 4,000 k-points, 6 steps): 13 s on 16 vCPUs (Intel Xeon).", "r²SCAN+rVV10 single point with band energies, 2 runs (3 atoms, 864 k-points): 5 s (bands at 19 k-points) and 9 s (bands at 396 k-points) on 4 vCPUs (Intel Xeon).", "r²SCAN+rVV10 single point with band energies (3 atoms, 864 k-points, bands at 1,515 k-points): 9 s on 16 vCPUs (Intel Xeon).", "Together these used 14 vCPU-minutes."]}}